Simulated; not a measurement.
{"formula": "AgMg3(CO3)4", "space_group": "C2", "property": "effective masses", "method": {"name": "r²SCAN without spin–orbit coupling or phonons, as the bare bands' conductivity masses, averaged over each edge's carriers at 300 K", "program": "The DFT code and BoltzTraP2 26.3.1", "known_error": "We have no test on magnets or on bands as narrow as its electrons' and holes', whose masses depend strongly on the functional, and whose real carriers often hop as small polarons."}, "notes": ["A carrier's mass is the harmonic mean over directions.", "The distance to the next band is the least at one k-point, among the states within 0.1 eV of the edge.", "The moments are held in their order, which a real crystal may have lost at 300 K. Another order, even of nearly the same energy, can halve or double a heavy mass.", "The remaining notes are on the crystal's structure and ground state.", "r²SCAN can choose the wrong magnetic order, or give one to a crystal that really has none."], "caution": "Some of these results are doubtful; see the notes after them.", "structure": {"cell": {"a": 7.504, "b": 9.54, "c": 6.069, "beta": 111.6}, "sites": [["Ag", "2a", 0, 0, 0], ["Mg", "2a", 0, 0.4223, 0], ["Mg", "4c", 0.227, 0.7393, 0.5423], ["C", "2b", 0, 0.0073, 0.5], ["C", "2b", 0, 0.4666, 0.5], ["C", "4c", 0.229, 0.697, 0.0447], ["O", "2b", 0, 0.6012, 0.5], ["O", "2b", 0, 0.8742, 0.5], ["O", "4c", 0.0676, 0.3993, 0.3648], ["O", "4c", 0.0816, 0.0755, 0.3805], ["O", "4c", 0.1783, 0.7609, 0.194], ["O", "4c", 0.2044, 0.2629, 0.0923], ["O", "4c", 0.2171, 0.561, 0.0286]], "relaxed_in": "r²SCAN", "starting_structure": "a calculated one from the Alexandria database"}, "values": {"electron_mass_mₑ": 8.2, "electron_masses_by_direction_mₑ": {"at 3° from a": 3.3, "at 3° from the normal to the ab plane": 34, "along b": 34}, "electron_density_of_states_mass_mₑ": 6.7, "effective_density_of_conduction_states_at_300_K_per_cm3": 4.3e+20, "distance_to_the_next_conduction_band_of_its_spin_eV": 4.72, "hole_mass_mₑ": 16, "hole_masses_by_direction_mₑ": {"at 6° from [10−1]": 6.7, "along b": 44, "at 19° from [101]": 48}, "hole_density_of_states_mass_mₑ": 17, "effective_density_of_valence_states_at_300_K_per_cm3": 1.7e+21, "distance_to_the_next_valence_band_of_its_spin_eV": 0.02}, "ground_state": {"method": "r²SCAN", "program": "dft", "energy_above_hull_meV_per_atom": 22, "magnetic_order": "antiferromagnetic", "kind_of_order_is_decided_in_this_method": false}, "notes_on_the_results": {"notes": ["HSE06 puts a band edge in another valley, so the masses may differ from these.", "The gap of these bands, 0.51 eV, is well under HSE06's, 1.49, so their edges may be other states than the real ones, or have other shapes.", "The magnetic cell is twice as large as the crystal's primitive cell. That folds the bands, so the next band can be the same one, brought from another wavevector.", "The remaining notes are on the crystal's structure and ground state.", "The crystal's relaxation began in space group R32 with 20 atoms in the primitive cell, and didn't keep that symmetry.", "The magnetic order is undecided, since the states that were compared may fill their orbitals differently.", "Against the structure on which the magnetic orders were first compared, the lowest one's relaxation shifts atoms by up to 0.26 Å.", "Without a U, the gap in r²SCAN of a compound with moments on an open d shell can be several times too narrow."]}, "run_times": {"this_property": ["r²SCAN single point with band energies, 5 runs (40 atoms, 108 k-points, spin-polarised): from 1.7 min (bands at 82 k-points) to 7.4 min (bands at 320 k-points) on 16 vCPUs, summing to 20 min.", "BoltzTraP2, band interpolation and Boltzmann transport (40 atoms, 14 bands, 584 irreducible k-points): 9 s on 4 vCPUs (AMD EPYC).", "Together these used 5.2 vCPU-hours."]}}